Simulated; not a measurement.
{"formula": "SrZn13", "space_group": "Fm-3c", "property": "a calculation that gave no result", "of": {"calculation": "the Boltzmann equation for a metal", "settings": {"spin-orbit": false, "functional": "r2SCAN"}}, "method": {"name": "An attempt at harmonic phonons and their coupling to the electrons by linear response in r²SCAN, without spin–orbit coupling, and then at the Boltzmann equation", "program": "dft"}, "structure": {"cell": {"a": 12.094}, "sites": [["Sr", "8a", 0.25, 0.25, 0.25], ["Zn", "8b", 0, 0, 0], ["Zn", "96i", 0, 0.1198, 0.1791]], "relaxed_in": "r²SCAN", "starting_structure": "a measured one from the Crystallography Open Database"}, "ground_state": {"method": "r²SCAN", "program": "dft", "energy_above_hull_meV_per_atom": 2, "magnetic_order": "none"}, "notes_on_the_results": {"notes": ["No value is given. The calculation needed more memory than a run is given here."]}, "run_times": {"this_calculation": ["r²SCAN single point (28 atoms, 3×3×3 k-mesh): 9 s on 4 vCPUs (AMD EPYC).", "r²SCAN single point (28 atoms, 6×6×6 k-mesh): 14 s on 16 vCPUs (AMD EPYC).", "r²SCAN relaxation (28 atoms, 5×5×5 k-mesh, 2 steps): 6 s on 16 vCPUs (AMD EPYC).", "r²SCAN DFPT electron–phonon coupling with its ground state, Boltzmann resistivity and Eliashberg equations, out of memory (28 atoms, 108 k-points, 4-point q-mesh): 3.3 h on 60 vCPUs (Intel Xeon).", "r²SCAN DFPT electron–phonon coupling with its ground state, Boltzmann resistivity and Eliashberg equations, out of memory (28 atoms, 108 k-points, 4-point q-mesh): 2.3 h on 60 vCPUs (Intel Xeon).", "Together these used 337 vCPU-hours."]}}